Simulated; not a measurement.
{"formula": "La2Ti2SiO9", "space_group": "C2/m", "property": "point defect", "of": {"defect": "Al on Si's site"}, "method": {"name": "r²SCAN supercell at one k-point, searched from several starting structures in PBEsol, relaxed in VASP, given its energies by single points in our DFT code, corrected for its size, and set against HSE06's band edges", "program": "VASP 6.6.1 for the supercells' structures, with our DFT code for their energies, our DFT code for the band edges and the permittivity, and pydefect 0.10.1 for the correction", "known_error": "Twenty-four acceptors' levels were 0.26 eV from measured ones on average, and mostly too deep; formation energies were 0.5 eV off for Schottky and Frenkel pairs, nearly all in halides, and a like calculation of neutral oxygen vacancies was 0.8 eV off. All those tests but the oxygen vacancies' had VASP's energies for the supercells, and not our DFT code's. The cells weren't relaxed again in our DFT code, which would usually change the energies only slightly. A capture's relaxation and emission peak are more sensitive to that."}, "notes": ["Charges from +3 to −1 were calculated, in a supercell of 84 atoms whose images lie 9.6 Å apart. There, at one mean-value k-point, away from Γ, VASP relaxed 18 defect structures with PBEsol, and then, with r²SCAN, the best at each charge that the defect held. A relaxation stops, often at its first step in the second functional, once it is predicted to gain under 4 meV more in the first or 8 meV in the second, and that gain is counted. One that runs out of steps may have up to 50 meV left. The size correction (after Kumagai and Oba) uses a static permittivity of 26 to 40 by axis.", "Its structure at a charge of +1 isn't described here, and may differ by bonds that are broken or made. Only the nearest neighbours are listed, so longer bonds may be left out. In such a compound of Ti, HSE06's gap may be too wide as well as too narrow, and the levels' depths err with it. The edges' error also passes into the formation energies of charged states, and of those with a shallow or localised carrier.", "The remaining notes are on the crystal's structure and ground state.", "In a wide-gap oxide of Ti, V, Nb, Ta, Mo or W, the gap in r²SCAN is typically 0 to 15% below the measured edge of absorption, by our tests."], "caution": "Some of these results are doubtful; see the notes after them.", "structure": {"cell": {"a": 17.025, "b": 5.744, "c": 7.66, "beta": 111.09}, "sites": [["La", "4i", 0.1057, 0, 0.6947], ["La", "4i", 0.2114, 0, 0.3042], ["Ti", "4g", 0, 0.2412, 0], ["Ti", "4i", 0.4187, 0, 0.5523], ["Si", "4i", 0.3382, 0, 0.0208], ["O", "4h", 0, 0.2783, 0.5], ["O", "4i", 0.0242, 0, 0.1779], ["O", "4i", 0.2451, 0, 0.8695], ["O", "4i", 0.3463, 0, 0.2368], ["O", "4i", 0.4726, 0, 0.814], ["O", "8j", 0.1169, 0.2576, 0.0126], ["O", "8j", 0.1605, 0.2604, 0.4819]], "relaxed_in": "r²SCAN", "starting_structure": "a measured one from the Crystallography Open Database"}, "values": {"host_band_gap_eV": 4.25, "stable_charges": null, "transition_levels": [{"charges": "+2/+1", "above_valence_band_eV": null, "below_conduction_band_eV": null}, {"charges": "+1/-1", "above_valence_band_eV": null, "below_conduction_band_eV": null}], "formation_energy_with_fermi_level_at_valence_band_top_eV": {"+3": null, "+2": null, "+1": null, "0": 2.25, "-1": 3.21}, "formation_energy_with_fermi_level_in_mid_gap_eV": 1.08, "growth_for_these_energies": {"favours_the_defect": "most", "chemical_potentials_from_elements_at_0_K_eV": {"Al": -6.62, "Si": -7.1}, "in_equilibrium_with": ["O₂ gas at 1000 K and 1 bar", "solid Al₂O₃ from the Materials Project", "solid La₂Ti₂O₇ from the Materials Project"]}, "unpaired_electrons": {"+2": null, "+1": 0, "-1": 0}, "capture_of_a_carrier": {"charge_before": 0, "captures": "electron", "zero_phonon_line_eV": 3.29, "relaxation_energy_eV": 1.4, "mean_phonon_energy_meV": 60, "huang_rhys_factor": 23.5, "classical_barrier_to_nonradiative_capture_eV": 0.64, "emission_peak_if_radiative_eV": 1.89, "emission_width_at_300_K_eV": 0.75}}, "ground_state": {"method": "r²SCAN", "program": "our DFT code", "energy_above_hull_meV_per_atom": 0, "magnetic_order": "none"}, "notes_on_the_results": {"notes": ["Aligned by the mean electrostatic potential, HSE06's valence-band top lies 0.67 eV below r²SCAN's, and its conduction-band bottom 0.51 eV above r²SCAN's, whose gap is 3.07 eV with the supercell's settings. Unless it is said below, a deep level stays put while those edges move, so its depth changes by that edge's shift.", "The formation energies and levels are from single points in our DFT code with r²SCAN, at the same k-point, on the structures that VASP relaxed: the perfect cell's and the defect's at charges of +3, +2, +1, 0 and −1. The elements' energies are our DFT code's too, as the chemical potentials are. The structures, the spins, the orbitals that decide which states count and the relaxation that follows a capture are VASP's. So are r²SCAN's own gap and band edges above, and the energy by which the perfect crystal traps a carrier, which therefore compares only roughly with the energies here.", "At a charge of −1, it has 4 O at 1.70 to 1.77 Å, where Si had 4 O at 1.59 to 1.65 Å. At a charge of +2, with one unpaired electron and 74% of the atoms' spin on two O, it has 5 O at 1.71 to 1.97 Å, where Si had 4 O at 1.59 to 1.65 Å, and lies 0.9 Å off the site, and one O atom has moved 2.3 Å off its site, and two O have formed a bond of 1.41 Å.", "At a charge of +3 it or the atoms near it can rearrange, but the best such structure that was found didn't come out stable: it has 6 O at 1.73 to 2.10 Å, where Si had 4 O at 1.59 to 1.65 Å, and lies 0.8 Å off the site, and one O atom has moved 1.3 Å off its site, and two O have formed a bond of 1.40 Å.", "At a charge of 0 the defect can capture an electron from the conduction-band bottom, which frees 3.29 eV. The atoms then move, by 3.3 amu^½ Å in mass-weighted distance, and give 1.40 eV to phonons, so the emission peaks at 1.89 eV. Of that relaxation, 0.35 eV is the correction for the cell's size, mostly for the ions' polarisation beyond it. The motion and its forces are only those within the cell. By the forces that set off that motion, the phonons' mean energy is 60 meV, and so the Huang–Rhys factor is 24. That makes the band 0.68 eV wide at half its height in the cold, and 0.75 eV at 300 K. The two states' parabolas cross 0.64 eV up, which is the classical barrier to capture without light. Any error in HSE06's gap passes into these energies. This capture is at the level (0/−1), 0.96 eV above the valence-band top and 3.29 eV below the conduction-band bottom. That isn't among the levels above, since the state at a charge of 0 misses being stable by 0.00 eV where it comes nearest. In that state, with one unpaired electron and 86% of the atoms' spin on two O, it has 4 O at 1.70 to 1.77 Å, where Si had 4 O at 1.59 to 1.65 Å. Stiff modes rule the phonons' mean energy, so the Huang–Rhys factor is a lower bound. The electron is taken from its band's edge, though by this method it first traps itself in this crystal, by 0.62 eV, which would lower the zero-phonon line by as much. In our tests in GaN, this method's emission peaks were 0.15 to 0.9 eV too low.", "The closed shell at a charge of +1 came out unstable beside a stable open one, from whose structure it wasn't started. So a lower form or spin of it may have been missed, and its energy and levels aren't settled.", "These numbers aren't settled, and are only for information. With the Fermi level at the valence-band top, the formation energy came out at 1.69 eV at a charge of +1.", "O₂ is taken as no richer than at 1000 K and 1 bar, and all else is at 0 K. With the Fermi level less than 1.05 eV below the conduction-band bottom its energy is below zero, so it would form until it had pushed the Fermi level back.", "With two or more holes, this defect may have a lower structure than the search found, since two O atoms can then bond, and not every pair was tried. So the values that this is likeliest to change aren't given, and the others are for the structures that were found."]}, "run_times": {"this_property": ["Our DFT code, r²SCAN single point (28 atoms, 36 k-points): 7 s on 16 vCPUs (AMD EPYC).", "Our DFT code, HSE06 single point with band energies (28 atoms, 16 k-points, bands at 2 k-points): 2.2 min on 16 vCPUs (AMD EPYC).", "Our DFT code, r²SCAN single point with band energies (28 atoms, 60 k-points, bands at 4 k-points): 20 s on 4 vCPUs (AMD EPYC 9R45).", "Our DFT code, r²SCAN DFPT Γ-point phonons, permittivity and Born charges with their ground state (28 atoms, 36 k-points, further k-points of its own for the field's response): 93 s on 16 vCPUs (AMD EPYC).", "pydefect, finite-size charge corrections, 21 runs: 2 to 3 s each on 4 vCPUs, summing to 48 s.", "Our DFT code, r²SCAN single point, 6 runs (84 atoms, 1 k-point): from 29 s to 2.5 min (spin-polarised, charged cell) on 4 vCPUs (Intel Xeon), summing to 7.0 min.", "Its runs, timed or not, include those on the perfect crystal, and any on an element, but not those behind its hull of competing phases."]}}